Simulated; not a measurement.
{"formula": "Sc3Ga2", "space_group": "P4/mbm", "property": "relaxed structure and formation energy", "method": {"name": "r²SCAN", "program": "dft", "known_error": "On alloys and other crystals with few anions or none in our tests, it missed measured formation enthalpies by 0.05 eV per atom and volumes by 1.5% on average. Its competing phases and elements may have used any of our builds. Put on one zero, their energies agreed within 0.13 meV per atom in nine of ten, but about one magnetic run in fifty ended in another state."}, "notes": ["A learned potential took the relaxation's first steps, and DFT finished it. No distortion of lower symmetry was looked for, except any that an order of spins or orbitals brings, so the crystal may be unstable against one.", "The hull is built from a list of measured and predicted phases of these elements, in the same method. Most of those were relaxed by a learned potential and then loosely by DFT, which in a few left the potential's cell as it was.", "In our tests the cohesive energies of 22 transition metals missed by 0.4 eV per atom on average, and a compound carries its elements' errors in proportion.", "The states at the Fermi level are averaged over about 0.1 eV.", "A label such as Sc1 counts that element's sites, in the structure's order.", "The formation energy is relative to hcp Sc (ferromagnetic in r²SCAN, unlike the real metal; the moments lower that metal by about 40 meV per Sc atom) and α-Ga."], "values": {"formation_energy_eV_per_atom": -0.596, "energy_above_hull_meV_per_atom": 47, "cohesive_energy_eV_per_atom": 4.15, "band_gap_eV": 0.0, "states_at_fermi_level_per_eV_per_atom": 0.67, "unenhanced_sommerfeld_coefficient_mJ_per_K2_per_mol_of_atoms": 1.57, "density_g_per_cm3": 4.43, "volume_Å3_per_atom": 20.56, "magnetic_order": "none", "dimensions_of_bonding": 3, "is_polar": false, "nearest_neighbours_Å": {"Ga–Ga": 2.54, "Sc–Ga": 2.84}, "neighbours": {"Sc1": "4 Ga at 2.88 Å and 8 Sc at 3.31 Å [distorted cuboctahedron]", "Sc2": "6 Ga (2 at 2.84 and 4 at 2.94 Å) and 5 Sc (4 at 3.31 and 1 at 3.62 Å)", "Ga": "1 Ga at 2.54 Å and 8 Sc (2 at 2.84, 2 at 2.88 and 4 at 2.94 Å)"}, "lowest_mixture_of_other_formulas": [{"formula": "Sc5Ga3", "space_group": "C2/m", "share_of_atoms": 0.8, "formation_energy_eV_per_atom": -0.596, "structure_is_from": "the Materials Project"}, {"formula": "ScGa", "space_group": "Cmcm", "share_of_atoms": 0.2, "formation_energy_eV_per_atom": -0.683, "structure_is_from": "the Materials Project"}], "energy_above_that_mixture_meV_per_atom": 18}, "measured": ["Measured on Sc3Ga2 (I4/mcm): volume 20.35 Å³/atom (diffraction)."], "structure": {"cell": {"a": 7.277, "c": 3.883}, "sites": [["Sc", "2a", 0, 0, 0], ["Sc", "4h", 0.1758, 0.6758, 0.5], ["Ga", "4g", 0.3767, 0.8767, 0]], "relaxed_in": "r²SCAN", "before_relaxation": {"source": "a calculated one from the Alexandria database", "space_group": "P4/mbm", "cell": {"a": 7.368, "c": 3.812}, "sites": [["Sc", "2a", 0, 0, 0], ["Sc", "4h", 0.1756, 0.6756, 0.5], ["Ga", "4g", 0.3758, 0.8758, 0]]}}, "notes_on_the_results": {"notes": ["The crystal lies 47 meV per atom above another structure of this formula, a measured one (COD 1522457) in space group I4/mcm. That structure has a formation energy of −0.643 eV per atom and 20.3 Å³ per atom, and is listed with 40 atoms in its primitive cell. On its own mesh of k-points, that structure's gap is zero in r²SCAN.", "No lower state came from starting with parallel or opposed spins."]}, "run_times": {"relaxation_and_ground_state": ["The learned potential PET-MAD, first guess at the structure, which DFT may not use (10 atoms): 12 s on 4 vCPUs (AMD EPYC).", "r²SCAN single point, 7 runs (10 atoms): from 11 s (216 k-points, light settings) to 35 s (216 k-points, spin-polarised, light settings) on 4 vCPUs (Intel Xeon), summing to 2.3 min.", "r²SCAN single point, 4 runs (spin-polarised, light settings): from 11 s to 17 s (both of those: 10 atoms, 216 k-points) on 16 vCPUs (AMD EPYC), summing to 60 s.", "r²SCAN relaxation (10 atoms, 225 k-points, 6 steps): 7 s on 16 vCPUs (AMD EPYC).", "r²SCAN single point with band energies (10 atoms, 216 k-points, bands at 128 k-points): 8 s on 16 vCPUs (AMD EPYC).", "Together these used 30 vCPU-minutes."]}}